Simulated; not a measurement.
{"formula": "Lu2Si2O7", "space_group": "P-1", "property": "Bader charges", "method": {"name": "r²SCAN, with Bader's analysis of the density", "program": "our DFT code", "known_error": "In our tests on over 100 crystals, our DFT code's and VASP's mean charges of an element differed by 0.01 e in the median, and by about 0.3 e at most, in perchlorates, where our DFT code's match a calculation with all the electrons."}, "notes": ["Sites are numbered by element in the order of the structure's list, and are given only where an element's atoms differ by 0.05 e or more.", "A Bader charge is not an oxidation state: in a salt it's usually smaller, and in an alloy it also counts how the atoms share the space.", "Our own script averages the atoms' charges, and gives any maximum of the density on a bond between two like atoms of a non-metal or metalloid to those atoms.", "The remaining notes are on the crystal's structure and ground state.", "The gap in r²SCAN is typically 20 to 30% too narrow, by our tests."], "caution": "The crystal's structure or ground state is in some doubt; see the notes after the results.", "structure": {"cell": {"a": 6.533, "b": 6.555, "c": 11.895, "alpha": 94.22, "beta": 91.8, "gamma": 92.47}, "sites": [["Lu", "2i", 0.0457, 0.3269, 0.114], ["Lu", "2i", 0.1178, 0.0887, 0.3554], ["Lu", "2i", 0.3239, 0.8252, 0.111], ["Lu", "2i", 0.3678, 0.2128, 0.6355], ["Si", "2i", 0.1426, 0.6232, 0.3762], ["Si", "2i", 0.1572, 0.1484, 0.8863], ["Si", "2i", 0.3781, 0.722, 0.5936], ["Si", "2i", 0.4882, 0.6654, 0.8256], ["O", "2i", 0.0013, 0.3345, 0.9178], ["O", "2i", 0.0035, 0.9826, 0.8141], ["O", "2i", 0.0396, 0.2281, 0.5844], ["O", "2i", 0.0731, 0.4104, 0.3068], ["O", "2i", 0.2262, 0.9016, 0.6226], ["O", "2i", 0.228, 0.0816, 0.0083], ["O", "2i", 0.2797, 0.5702, 0.4881], ["O", "2i", 0.2907, 0.782, 0.3105], ["O", "2i", 0.3, 0.7047, 0.9075], ["O", "2i", 0.3496, 0.4859, 0.1238], ["O", "2i", 0.3535, 0.2114, 0.8168], ["O", "2i", 0.3881, 0.1329, 0.2145], ["O", "2i", 0.4013, 0.5615, 0.6941], ["O", "2i", 0.411, 0.1756, 0.4499]], "relaxed_in": "r²SCAN", "starting_structure": "a calculated one from the Open Quantum Materials Database"}, "values": {"mean_charges_e": {"Lu": 2.29, "Si": 3.32, "O": -1.6}, "charges_of_unlike_sites_e": {"O1": -1.58, "O2": -1.58, "O3": -1.59, "O4": -1.59, "O5": -1.58, "O6": -1.59, "O7": -1.7, "O8": -1.59, "O9": -1.6, "O10": -1.58, "O11": -1.58, "O12": -1.59, "O13": -1.68, "O14": -1.59}, "mean_basin_volumes_Å3": {"Lu": 11.8, "Si": 2.8, "O": 14.0}}, "ground_state": {"method": "r²SCAN", "program": "our DFT code", "energy_above_hull_meV_per_atom": 31, "magnetic_order": "none"}, "notes_on_the_results": {"notes": ["The remaining notes are on the crystal's structure and ground state.", "The crystal lies 31 meV per atom above another structure of this formula, a measured one (COD 8100597) in space group C2/m."]}, "run_times": {"this_property": ["Our DFT code, r²SCAN single point with Bader charges (44 atoms, 90 k-points): 55 s on 16 vCPUs (AMD EPYC)."]}}